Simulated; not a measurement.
{"formula": "Ca3PuN4", "space_group": "P2/c", "property": "magnetic ground state among collinear orders", "method": {"name": "r²SCAN", "program": "dft", "known_error": "On compounds of Ce, Yb and the actinides in our tests, it told rightly whether a magnet has a net moment or is an antiferromagnet in 29 of 41, and gave moments to 30 of 43 that have no magnetic order."}, "notes": ["The moments are spins alone, and a site's is that within a sphere whose radius is about 0.4 of its atom's shortest bond.", "A label such as N1 counts that element's sites, in the structure's order.", "The values with spin–orbit coupling rest on a further run, with no atom moved and the spins started along c. All the others leave it out. A small change in an actinide's spin doesn't show that the coupling matters little.", "A partly filled 5f shell has several states in r²SCAN, and a calculation can end in one that is up to 0.1 eV per atom above the lowest, with another gap and another ranking of the magnetic orders.", "The moments on plutonium are the spins alone, without the orbital moment, which opposes the spin and is usually as large or larger. The real moments on plutonium, and their order, may be quite different, or they may vanish.", "r²SCAN puts the filled 5f levels of plutonium too high and the empty ones too low, so the real gap may be much wider than r²SCAN's."], "caution": "Some of these results are doubtful; see the notes after them.", "structure": {"cell": {"a": 6.047, "b": 6.831, "c": 6.066, "beta": 111.22}, "sites": [["Ca", "2e", 0, 0.1235, 0.25], ["Ca", "2e", 0, 0.6237, 0.25], ["Ca", "2f", 0.5, 0.8752, 0.25], ["Pu", "2f", 0.5, 0.3739, 0.25], ["N", "4g", 0.2688, 0.1558, 0.0371], ["N", "4g", 0.2904, 0.4022, 0.5127]], "relaxed_in": "r²SCAN", "starting_structure": "a calculated one from the Alexandria database"}, "values": {"magnetic_order": "antiferromagnetic", "kind_of_order_is_decided_in_this_method": true, "net_moment_μB_per_formula_unit": 0.0, "site_moments_μB": {"Pu": [2.36, -2.36], "N1": [0.15, -0.15], "N2": [0.18, -0.18]}, "with_spin_orbit": {"sizes_of_spin_moments_μB": {"Pu": 2.13, "N": 0.14}}, "without_it_on_the_same_k_points": {"sizes_of_spin_moments_μB": {"Pu": 2.36, "N": 0.16}}, "list_of_orders": [{"order": "the ground state's order (spins opposed in none of the Pu–Pu pairs at 3.49 Å, half at 5.95 Å, all at 6.05 Å and none at 6.07 Å)", "energy_meV_per_magnetic_atom": -2.0}, {"order": "spins opposed in none of the Pu–Pu pairs at 3.49 Å, half at 5.95 Å, none at 6.05 Å and none at 6.07 Å", "energy_meV_per_magnetic_atom": -1.7}, {"order": "parallel spins", "energy_meV_per_magnetic_atom": 0}, {"order": "spins opposed in none of the Pu–Pu pairs at 3.49 Å, all at 5.95 Å, all at 6.05 Å and none at 6.07 Å", "energy_meV_per_magnetic_atom": 0.7}, {"order": "spins opposed in all of the Pu–Pu pairs at 3.49 Å, none at 5.95 Å, all at 6.05 Å and none at 6.07 Å", "energy_meV_per_magnetic_atom": 58}]}, "ground_state": {"method": "r²SCAN", "program": "dft", "energy_above_hull_meV_per_atom": 6}, "notes_on_the_results": {"notes": ["By their coarse meshes of k-points, the list's energies can be several meV off.", "The crystal lies 6 meV per atom above another structure of this formula, one built by analogy with a form of Ca₃UN₄, in space group I4/mmm.", "Spins are parallel out to 3.49 Å, and opposed in half of the Pu–Pu pairs at 5.95 Å and in all at 6.05 Å. The spins form alternating (100) layers, 5.6 Å apart.", "This is the lowest state found from 14 collinear starts. The list's distances and energies, per Pu, are from rougher runs with fewer k-points, on the structure relaxed from parallel spins. With the full k-points, and relaxed only where that promised a gain, this state lies 2.0 meV per Pu below parallel spins. Relaxing this order promised next to no gain, so its structure is the one to which the parallel start relaxed. The list leaves out further states, from +12.6 up."]}}